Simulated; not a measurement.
{"formula": "Be4Si2O7(OH)2", "space_group": "Cmc2_1", "property": "large polarons", "method": {"name": "r²SCAN, by Fröhlich's model and Feynman's solution of it, from the band masses, the Born charges and the vibrations at Γ", "program": "dft", "known_error": "In our tests on six simple semiconductors and halides, the electrons' coupling lay within 20% of the value that follows from measurements in five (listed by Devreese, arXiv:cond-mat/0004497) and was half of it in CuCl (whose measured phonon we took from memory), and holes, edges of d or f bands and compounds of Pb, Bi or Po weren't tested."}, "notes": ["Masses are in electron masses, at the polar phonons' energy from each band edge, and α is the Fröhlich coupling. The model leaves out short-range forces, which can trap a carrier whatever its α.", "Here k is in the reciprocal vectors of the cell that is given.", "The remaining notes are on the crystal's structure and ground state.", "The gap in r²SCAN is typically 20 to 30% too narrow, by our tests."], "values": {"electron_frohlich_coupling": 1.58, "electron_polaron_binding_meV": 188, "electron_polaron_mass_m_e": 0.73, "hole_frohlich_coupling": 6.14, "hole_polaron_binding_meV": null, "hole_polaron_mass_m_e": null, "mean_longitudinal_polar_phonon_meV": 117}, "structure": {"cell": {"a": 8.703, "b": 15.224, "c": 4.564}, "sites": [["Be", "8b", 0.1723, 0.0528, 0], ["Be", "8b", 0.1737, 0.2797, 0.4949], ["H", "4a", 0, 0.1336, 0.7932], ["H", "4a", 0, 0.1997, 0.2804], ["Si", "8b", 0.1749, 0.3859, 0.9966], ["O", "4a", 0, 0.089, 0.9438], ["O", "4a", 0, 0.2439, 0.433], ["O", "4a", 0, 0.4159, 0.9345], ["O", "8b", 0.2065, 0.2905, 0.8448], ["O", "8b", 0.2085, 0.0429, 0.3499], ["O", "8b", 0.2098, 0.3757, 0.345]], "relaxed_in": "r²SCAN", "starting_structure": "a measured one from the Crystallography Open Database"}, "ground_state": {"method": "r²SCAN", "program": "dft", "energy_above_hull_meV_per_atom": 0, "magnetic_order": "none"}, "notes_on_the_results": {"notes": ["ε∞ is 2.57 and ε₀ is 5.21, and 1/ε∞ − 1/ε₀, as a mean over directions, is 0.197. The longitudinal polar modes that screen most lie between 69 and 149 meV.", "Electrons, at Γ: the conductivity mass is 0.54, and α uses ⟨√m⟩² = 0.53. Summed over the polar modes, α is 1.58, and with a mean phonon of 117 meV the length √(ħ/2mω) is 7.8 Å. The polaron is bound by 188 meV, and its mass is 0.73.", "Holes, at a point near k = (0.5, 0.03, 0.4): the conductivity mass is 5.8, and α uses ⟨√m⟩² = 7.9. Summed over the polar modes, α is 6.14, and with a mean phonon of 116 meV the length √(ħ/2mω) is 2.0 Å. The polaron is bound by 801 meV, and its mass is 97. With the band's anisotropy, the coupling adds to the polaron's mass, to first order, as α = 8.64 would in a round band. By direction and band, the masses run from about 1.9 to 120 or more, so one mass stands for them only roughly. The polaron's binding and mass count as no value, since so strongly coupled a carrier may well trap itself and hop, which a large polaron's model doesn't describe.", "Each band within 0.12 eV of an edge is calculated out to 0.4 Å⁻¹ from it, and interpolated smoothly between the calculated directions. The conductivity mass is from the carriers' mean squared speed in those bands, by Boltzmann's weights. Their kT is set to two fifths of the phonons' energy, so that a parabolic band's current would be carried at that energy.", "For the coupling and the range of masses, a band is taken as a parabola in each direction, which understates α and the polaron's mass where it flattens further out. Where it doesn't reach the phonons' energy, the parabola is fitted where it comes nearest to that, and is rough. In the coupling, a split-off band counts by its Boltzmann factor at 300 K, or is left out if it's over 0.04 eV away and flat in some direction. A polaron's mass is the conductivity mass times the factor that Feynman's whole solution gives for the ellipsoid that best fits its band."]}, "run_times": {"this_property": ["r²SCAN DFPT Γ-point phonons, permittivity and Born charges with their ground state (34 atoms, 32 k-points, further k-points of its own for the field's response): 64 s on 16 vCPUs (AMD EPYC).", "r²SCAN single point with band energies, 2 runs (34 atoms, 32 k-points): 15 s (bands at 56 k-points) and 56 s (bands at 393 k-points) on 16 vCPUs (AMD EPYC).", "r²SCAN single point with band energies, 4 runs (34 atoms, 32 k-points): from 15 s (bands at 1 k-point) to 24 s (bands at 10 k-points) on 4 vCPUs (AMD EPYC), summing to 74 s.", "Together these used 41 vCPU-minutes."]}}